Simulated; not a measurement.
{"formula": "TaNbW", "space_group": "Cmcm", "property": "optical response and colour of a metal", "method": {"name": "r²SCAN", "program": "dft", "known_error": "In our tests on 21 metals, its reflectance near 633 nm missed the measured one by 4 percentage points in the median, but by 19 to 28 in copper, TiN and AuAl₂, and in an earlier test by 38 in VN."}, "notes": ["The spectrum is that of independent particles, without local fields or spin–orbit coupling. The free electrons' damping isn't calculated, but taken as 0.1 eV. The transitions between bands are smeared by 0.1 eV, and their lifetimes, which would smooth peaks and dips, are left out.", "A reflectance is a flat surface's at normal incidence, and the colour is that of its mirror reflection in daylight. They and ε are means over polarisations. The film is free-standing and has that mean ε, and the sunlight is AM1.5G. The sphere is far smaller than the wavelength, and a value for a range is a mean over photon energy.", "The lowest plasmon is taken as the first energy at which ε₁ rises through zero with an ε₂ under 2, or under 5 if that zero is sharp. The strongest peak of energy loss can lie far higher. Over 8 eV ε₁ often grazes zero, so the plasmon can be many eV wide, and another zero could have counted. Its energy hasn't been tested against measurement."], "values": {"unscreened_plasma_energy_of_free_electrons_eV": 6.97, "least_unscreened_plasma_energy_over_polarisations_eV": 5.57, "polarisation_of_plasmon_and_onset": "along c", "lowest_plasmon_eV": 23.06, "interband_onset_eV": null, "reflectance_percent": {"450 nm": 53, "550 nm": 54, "633 nm": 55, "650 nm": 55}, "permittivity_at_633_nm": {"ε1": -0.18, "ε2": 22}, "interband_ε2": {"0.5 eV": 42, "0.75 eV": 34, "1 eV": 36, "1.25 eV": 21, "1.5 eV": 18, "2 eV": 21, "3 eV": 20, "5 eV": 21}, "plasmonic_quality_−ε1/ε2_at_633_nm": 0.01, "colour_CIELAB": {"L*": 78, "a*": 1, "b*": 1, "C*": 2}, "sunlight_absorbed_by_an_opaque_piece_percent": 35, "daylight_through_a_10_nm_film_percent": 21, "width_of_hyperbolic_range_eV": 0.0, "absorption_of_a_small_sphere_in_water_um2_per_um3": {"400 to 700 nm": 12, "700 to 1350 nm": 5.0}, "mean_interband_ε2_from_800_to_2500_nm": 29}, "structure": {"cell": {"a": 4.587, "b": 9.82, "c": 4.59}, "sites": [["Ta", "4c", 0, 0.0887, 0.25], ["Nb", "4c", 0, 0.4108, 0.25], ["W", "4c", 0, 0.7507, 0.25]], "relaxed_in": "r²SCAN", "starting_structure": "a calculated one from the Alexandria database"}, "ground_state": {"method": "r²SCAN", "program": "dft", "energy_above_hull_meV_per_atom": 22, "magnetic_order": "none"}, "notes_on_the_results": {"notes": ["The free electrons' plasma energy is 6.97 eV (7.5 along a, 5.6 along b and 7.6 along c). The plasmon is given for light polarised along c, where the crystal conducts best. That polarisation's ε₁ first rises through zero at 1.97 eV, but with an ε₂ of 21 that is too damped to count as a plasmon. The lowest zero that is sharp, or has little loss, is the plasmon at 23.06 eV.", "Up to 8 eV, the mean ε₂ of the transitions between bands has a local peak of 22 at 5.2 eV. For light polarised along c, the ε₂ of the transitions between bands is already over 1 at 0.3 eV, the lowest energy that is looked at, so no onset is given. A clear window, in which it stays under 1 just above the plasmon, is looked for only where the plasmon lies under 5 eV.", "The absorption of a small sphere of it in water has no strong, clear peak between 0.5 and 5 eV, but rises to 24 μm² per μm³ by 5 eV. The sphere's plasmon needs ε₁ near −3.5 and a small ε₂.", "From 1.97 eV to 2.33 eV, ε₁ is negative for one polarisation and positive for another, and that is the widest of several such stretches. But to count as hyperbolic it has to be larger in size than ε₂ in both, and no such range is 0.05 eV wide. Within that stretch it comes nearest at 2.02 eV, where ε is 0.24 + 21i along a, −0.27 + 23i along b and 0.27 + 21i along c."]}, "run_times": {"this_property": ["r²SCAN single point with independent-particle optics (6 atoms, 640 k-points, 320-point k-mesh for the optics, 104 bands, k·p interpolation between the k-points): 2.6 min on 4 vCPUs (Intel Xeon)."]}}